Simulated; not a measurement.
{"formula": "Na4Sc3SbSe8", "space_group": "R-3m", "property": "Bader charges", "method": {"name": "r²SCAN, with Bader's analysis of the density", "program": "our DFT code", "known_error": "In our tests on over 100 crystals, our DFT code's and VASP's mean charges of an element differed by 0.01 e in the median, and by about 0.3 e at most, in perchlorates, where our DFT code's match a calculation with all the electrons."}, "notes": ["Sites are numbered by element in the order of the structure's list, and are given only where an element's atoms differ by 0.05 e or more.", "A Bader charge is not an oxidation state: in a salt it's usually smaller, and in an alloy it also counts how the atoms share the space.", "Our own script averages the atoms' charges, and gives any maximum of the density on a bond between two like atoms of a non-metal or metalloid to those atoms.", "The values leave out spin–orbit coupling.", "The remaining notes are on the crystal's structure and ground state.", "The gap in r²SCAN is typically 20 to 30% too narrow, by our tests."], "values": {"mean_charges_e": {"Na": 0.86, "Sc": 1.82, "Sb": 1.13, "Se": -1.25}, "charges_of_unlike_sites_e": {"Se1": -1.36, "Se2": -1.22}, "mean_basin_volumes_Å3": {"Na": 9.6, "Sc": 11.0, "Sb": 20.7, "Se": 36.0}}, "structure": {"cell": {"a": 7.982, "c": 20.652}, "sites": [["Na", "3a", 0, 0, 0], ["Na", "9e", 0.5, 0, 0], ["Sc", "9d", 0.5, 0, 0.5], ["Sb", "3b", 0, 0, 0.5], ["Se", "6c", 0, 0, 0.2396], ["Se", "18h", 0.1613, 0.8387, 0.0927]], "relaxed_in": "r²SCAN", "starting_structure": "a calculated one from the Alexandria database"}, "ground_state": {"method": "r²SCAN", "program": "our DFT code", "energy_above_hull_meV_per_atom": 12, "magnetic_order": "none"}, "run_times": {"this_property": ["Our DFT code, r²SCAN single point with Bader charges (16 atoms, 5×5×5 k-mesh): 20 s on 4 vCPUs (Intel Xeon)."]}}